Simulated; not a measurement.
{"formula": "Ce2O3", "space_group": "P-3m1", "property": "the band gap in LAK, TASK, mTASK or HLE17, semilocal stand-ins for a hybrid", "method": {"name": "a meta-GGA made for gaps, starting from the crystal as relaxed in r²SCAN+U (U = 1 eV on Ce)", "program": "VASP 6.6.1", "settings": {"functional": "TASK"}, "run_in": "TASK", "in_general": "Each meta-GGA is self-consistent on the ground state's structure and magnetic order, without spin–orbit coupling. In our tests against measured gaps, mean errors for s–p semiconductors and wide-gap insulators were: TASK +0.1 and −0.5 eV, mTASK +0.4 and +0.5, LAK −0.2 and −2.4, HLE17 −0.3 and −1.7, and r²SCAN −0.6 and −2.5. All were low for oxides with empty d shells, and TASK averaged −0.7 in oxides and fluorides. VASP gives the levels, and our own scripts find the band edges. Any check in GPAW calls Libxc through a wrapper of our own for LAK and HLE17, and makes some of its PAW files afresh.", "caveats": ["In an insulator, potentials of this kind put the f levels of Ce too near the Fermi level. So a real gap that involves them usually comes out too small, and is often missing where the shell holds electrons.", "A structure of 1926 has it in P321. This is the accepted one, in P-3m1."]}, "notes": ["In an insulator, potentials of this kind put the f levels of Ce too near the Fermi level. So a real gap that involves them usually comes out too small, and is often missing where the shell holds electrons."], "values": {"band_gap_in_TASK_in_eV": 0.56, "excess_of_the_least_direct_gap_over_the_band_gap_in_TASK_in_eV": 0}, "structure": {"cell": {"a": 3.877, "c": 6.091}, "sites": [["Ce", "2d", "1/3", "2/3", 0.2458], ["O", "1a", 0, 0, 0], ["O", "2d", "1/3", "2/3", 0.6457]], "relaxed_in": "r²SCAN+U (U = 1 eV on Ce)", "starting_structure": "a calculated one from the Materials Project"}, "notes_on_the_results": {"notes": ["Band gap in TASK, by VASP, on the structure and in the magnetic order that r²SCAN+U gave: 0.56 eV, direct, at K. It has no U, but was started by a run in r²SCAN with one, in the ground state's filling of the f orbitals, and kept that filling.", "Band gap in r²SCAN+U itself, by our DFT code in the ground state: 1.33 eV, direct, at K.", "Moments within atomic spheres in TASK: Ce 0.92 μB (r²SCAN+U has 0.92)."]}, "run_times": {"this_calculation": ["VASP, TASK ground state and band-edge search, including its r²SCAN+U start (5 atoms, 144 k-points, spin-polarised): 2.8 min on 16 vCPUs (AMD EPYC)."]}}